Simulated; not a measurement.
{"material": "NbIrSi", "space_group": "Pnma (62)", "method": "Plane-wave PAW DFT in our DFT code, on a perfect, fully ordered crystal, which may really be disordered, or stable only at another pressure or temperature. The main method, r²SCAN, relaxed it at 0 K within its space group, and searched its primitive cell for a lower electronic or magnetic state. Its Fermi surface is in r²SCAN, PBEsol, LAK (the meta-GGA of Lebeda, Aschebrock and Kümmel), HSE06 and r²SCAN with spin–orbit coupling, all from that structure and any moments, with no further search. Spin–orbit coupling is left out unless it's named. The interpolated bands were cut into sheets at a row of energies, for a thermal mean at 295 K, and Chambers's formula was summed over the electrons' semiclassical orbits on them, without magnetic breakdown. Except in any section on phonons, the scattering isn't calculated. Every state is assumed to have either the same mean free path λ or the same relaxation time, whose size then cancels from the weak-field Hall coefficient.", "definitions": "The Hall tensor R is that of E = (R B) × J, and is negative for electrons. Its mean is a third of its trace. The Hall density is 1/|eR|, from that mean, and counts the carriers only for a single round pocket. ρλ is the resistivity times an equal path, and its mean is that of the mean conductivity. The Hall mobility is the size of the mean R over the mean resistivity, so in an anisotropic metal it mixes directions. It's left out where the anisotropy is extreme, or puts it above the mobility for every choice of axes. The ballistic conductance is per area of the named plane. x lies along a, y in the plane of a and b, and z at right angles to both.", "tests": "Our tests, as shares of a Hall tensor's largest component (or of 0.5e-10 m³/C, if that is more), for assumed scattering: in the main method, finer meshes and sheets moved about 4,000 metals' tensors at 0 K by a median 0.3%, about one in 100 by over 10%, and the worst by 56%. Our own sum over the triangles stands in for the orbits where the usual sheets failed, where ρλ differs over tenfold between directions, or where the tensors at 0 and 295 K lie very far apart. In PBEsol, VASP with BoltzTraP2 repeated 131 cells of up to 8 atoms within a median 2.5% for equal paths and 5% for equal times, though a tenth were over about 20% off, and the worst 73%. The finer settings moved the mean transverse magnetoresistance at 100 T nm by a median 0.3% of itself and up to 20%, where it's over 0.001%. HSE06's k-mesh is twice as coarse as the others', and neither it nor the phonons' meshes were tested.", "lab_check": "Our Hall coefficients missed their lab check, which was fixed beforehand for equal paths. In 15 nonmagnetic compounds at room temperature, two of them silicides and none an aluminide, the main method's differed from the measured ones by a median 59%, with one sign wrong, and 5 of 14 elements' signs were wrong too. For equal times the compounds' differed by 57%, with no sign wrong. With the phonons' own scattering they differed by 39%, with no sign wrong, in the 14 that gave a value. Most of the measurements are of films or were read off figures, and three doubtful ones were left out. Other studies of three of our worst misses, which we looked for only afterwards, differ from those used by up to tenfold and lie nearer to ours, so these figures may overstate our errors up to twofold.", "series": ["Crystals in Pnma with 4 Ir, 4 Si and 4 X in the primitive cell: Hall coefficients", "Crystals in Pnma with 4 Nb, 4 Si and 4 X in the primitive cell: Hall coefficients"], "doubts": ["Some of these results are doubtful; see the notes after them."], "with_the_phonons'_scattering": "Its phonons weren't calculated, so its stability is unchecked too.", "Hall_coefficient_at_295_K_for_assumed_scattering_1e-10_m3_C": {"r²SCAN": {"equal_mean_free_paths": {"field along a": 1.51, "field along b": 0.278, "field along c": -11.8, "mean": -3.33}, "equal_relaxation_times": {"field along a": -3.9, "field along b": -0.568, "field along c": -16.6, "mean": -7.03}}, "PBEsol": {"equal_mean_free_paths": {"field along a": 1.78, "field along b": 2.19, "field along c": -12.1, "mean": -2.7}, "equal_relaxation_times": {"field along a": -3.97, "field along b": 1.05, "field along c": -17.8, "mean": -6.91}}, "LAK": {"equal_mean_free_paths": {"field along a": 0.468, "field along b": -0.495, "field along c": -11.2, "mean": -3.74}, "equal_relaxation_times": {"field along a": -4.86, "field along b": -1.7, "field along c": -15.5, "mean": -7.36}}, "HSE06": {"equal_mean_free_paths": {"field along a": -2.34, "field along b": 0.34, "field along c": -13.2, "mean": -5.05}, "equal_relaxation_times": {"field along a": -5.12, "field along b": -1.93, "field along c": -17.5, "mean": -8.18}}, "r²SCAN with spin–orbit coupling": {"equal_mean_free_paths": {"field along a": 6.57, "field along b": -0.972, "field along c": -17.8, "mean": -4.07}, "equal_relaxation_times": {"field along a": -2.84, "field along b": -4.42, "field along c": -25.4, "mean": -10.9}}}, "its_mean_for_equal_paths": {"sign": "All 5 methods with a value have it negative, though they share that assumption.", "range_across_methods_1e-10_m3_C": 2.35, "as_percent_of_their_mean_size": 62.0}, "from_that_mean": {"r²SCAN": {"sign": "as of electrons", "Hall_density_1e22_per_cm3": 1.88, "Hall_density_per_atom": 0.278, "Hall_mobility_for_each_nm_of_path_cm2_V_s": 0.71}, "PBEsol": {"sign": "as of electrons", "Hall_density_1e22_per_cm3": 2.31, "Hall_density_per_atom": 0.342, "Hall_mobility_for_each_nm_of_path_cm2_V_s": 0.606}, "LAK": {"sign": "as of electrons", "Hall_density_1e22_per_cm3": 1.67, "Hall_density_per_atom": 0.247, "Hall_mobility_for_each_nm_of_path_cm2_V_s": 0.779}, "HSE06": {"sign": "as of electrons", "Hall_density_1e22_per_cm3": 1.23, "Hall_density_per_atom": 0.183, "Hall_mobility_for_each_nm_of_path_cm2_V_s": 0.989}, "r²SCAN with spin–orbit coupling": {"sign": "as of electrons", "Hall_density_1e22_per_cm3": 1.53, "Hall_density_per_atom": 0.227, "Hall_mobility_for_each_nm_of_path_cm2_V_s": 0.799}}, "by_band_in_r²SCAN_for_equal_paths": {"about": "The bands near the Fermi level, upwards in energy, but for those with next to no part. Two that a screw axis sticks together on a face of the zone count as one.", "bands": [{"percent_of_the_conductivity": 47.1, "part_of_the_mean_Hall_coefficient_1e-10_m3_C": 16.2}, {"percent_of_the_conductivity": 52.9, "part_of_the_mean_Hall_coefficient_1e-10_m3_C": -19.6}]}, "magnetoresistance": {"about": "The rise of the resistivity in a field, in % and to no finer than 0.001, for equal paths. It depends only on the field times the path. A mean is over fields and currents along x, y and z. These values have no lab check.", "transverse_mean": {"r²SCAN": {"100 T nm": 2.0, "1000 T nm": 75.0}, "PBEsol": {"100 T nm": 2.0, "1000 T nm": 71.0}, "LAK": {"100 T nm": 2.0, "1000 T nm": 76.0}, "HSE06": {"100 T nm": 2.0, "1000 T nm": 77.0}, "r²SCAN with spin–orbit coupling": {"100 T nm": 1.9, "1000 T nm": 76.0}}, "longitudinal_mean": {"r²SCAN": {"100 T nm": 0.88, "1000 T nm": 20.0}, "PBEsol": {"100 T nm": 0.82, "1000 T nm": 18.0}, "LAK": {"100 T nm": 0.9, "1000 T nm": 21.0}, "HSE06": {"100 T nm": 0.96, "1000 T nm": 22.0}, "r²SCAN with spin–orbit coupling": {"100 T nm": 0.63, "1000 T nm": 17.0}}, "in_r²SCAN_at_100_T_nm": {"field along x": {"current along x": 0.94, "current along y": 1.8, "current along z": 2.2}, "field along y": {"current along x": 1.8, "current along y": 0.43, "current along z": 1.5}, "field along z": {"current along x": 2.5, "current along y": 2.1, "current along z": 1.3}}}, "Fermi_surface": {"r²SCAN": {"rho_lambda_1e-16_ohm_m2": {"along a": 50.1, "along b": 37.3, "along c": 57.9, "mean": 46.8}, "mean_speed_1e5_m_s": 3.34, "ballistic_conductance_1e15_S_m2": {"(001)": 0.138, "(100)": 0.156, "(010)": 0.183, "(110)": 0.176, "(101)": 0.147, "(011)": 0.178, "(111)": 0.171}}, "PBEsol": {"rho_lambda_1e-16_ohm_m2": {"along a": 48.7, "along b": 34.9, "along c": 55.3, "mean": 44.6}, "mean_speed_1e5_m_s": 3.12, "ballistic_conductance_1e15_S_m2": {"(001)": 0.143, "(100)": 0.163, "(010)": 0.193, "(110)": 0.185, "(101)": 0.154, "(011)": 0.19, "(111)": 0.181}}, "LAK": {"rho_lambda_1e-16_ohm_m2": {"along a": 51.2, "along b": 38.4, "along c": 59.2, "mean": 48.0}, "mean_speed_1e5_m_s": 3.39, "ballistic_conductance_1e15_S_m2": {"(001)": 0.135, "(100)": 0.152, "(010)": 0.178, "(110)": 0.172, "(101)": 0.144, "(011)": 0.173, "(111)": 0.166}}, "HSE06": {"rho_lambda_1e-16_ohm_m2": {"along a": 56.2, "along b": 41.1, "along c": 60.3, "mean": 51.1}, "mean_speed_1e5_m_s": 3.99, "ballistic_conductance_1e15_S_m2": {"(001)": 0.13, "(100)": 0.14, "(010)": 0.168, "(110)": 0.16, "(101)": 0.136, "(011)": 0.163, "(111)": 0.156}}, "r²SCAN with spin–orbit coupling": {"rho_lambda_1e-16_ohm_m2": {"along a": 49.8, "along b": 41.3, "along c": 68.3, "mean": 50.9}, "mean_speed_1e5_m_s": 3.01, "ballistic_conductance_1e15_S_m2": {"(001)": 0.12, "(100)": 0.15, "(010)": 0.167, "(110)": 0.162, "(101)": 0.139, "(011)": 0.161, "(111)": 0.157}}}, "at_0_K": {"Hall_coefficient_1e-10_m3_C": {"r²SCAN": {"equal_mean_free_paths": {"field along a": -0.061, "field along b": -1.97, "field along c": -13.3, "mean": -5.12}, "equal_relaxation_times": {"field along a": -5.53, "field along b": -1.41, "field along c": -17.4, "mean": -8.11}}, "PBEsol": {"equal_mean_free_paths": {"field along a": -1.49, "field along b": 0.296, "field along c": -13.8, "mean": -5.01}, "equal_relaxation_times": {"field along a": -6.45, "field along b": 0.24, "field along c": -18.9, "mean": -8.37}}, "LAK": {"equal_mean_free_paths": {"field along a": -0.376, "field along b": -2.03, "field along c": -12.3, "mean": -4.9}, "equal_relaxation_times": {"field along a": -5.88, "field along b": -2.42, "field along c": -16.1, "mean": -8.13}}, "HSE06": {"equal_mean_free_paths": {"field along a": -5.23, "field along b": -1.34, "field along c": -14.3, "mean": -6.96}, "equal_relaxation_times": {"field along a": -6.87, "field along b": -2.48, "field along c": -18.1, "mean": -9.16}}, "r²SCAN with spin–orbit coupling": {"equal_mean_free_paths": {"field along a": 7.99, "field along b": -2.45, "field along c": -19.1, "mean": -4.51}, "equal_relaxation_times": {"field along a": -2.14, "field along b": -5.49, "field along c": -26.7, "mean": -11.4}}}, "largest_change_of_a_component_with_finer_meshes_and_sheets_in_r²SCAN": {"equal_mean_free_paths": {"1e-10_m3_C": 0.012, "percent_of_the_largest_component": 0.1}, "equal_relaxation_times": {"1e-10_m3_C": 0.019, "percent_of_the_largest_component": 0.1}}}, "copper_calculated_likewise": {"Hall_coefficient_at_295_K_1e-10_m3_C": {"with_the_phonons'_scattering": {"r²SCAN": -0.399, "PBEsol": -0.389, "RPBE": -0.477}, "equal_mean_free_paths": {"r²SCAN": -0.357, "PBEsol": -0.358, "LAK": -0.35, "HSE06": -0.375}, "equal_relaxation_times": {"r²SCAN": -0.452, "PBEsol": -0.453, "LAK": -0.444, "HSE06": -0.472}}, "transverse_magnetoresistance_at_100_T_nm_percent": {"r²SCAN": 0.027, "PBEsol": 0.027, "LAK": 0.027, "HSE06": 0.028}}, "structure_in_r²SCAN": {"conventional_cell": {"lengths_A": [6.4355, 3.7894, 7.2829], "angles_deg": [90.0, 90.0, 90.0]}, "primitive_vectors_A": [[6.4355, 0.0, 0.0], [0.0, 3.7894, 0.0], [0.0, 0.0, 7.2829]], "fractional_sites": [["Nb", 0.0236, 0.25, 0.1721], ["Nb", 0.4764, 0.75, 0.6721], ["Nb", 0.9764, 0.75, 0.8279], ["Nb", 0.5236, 0.25, 0.3279], ["Ir", 0.1453, 0.25, 0.564], ["Ir", 0.3547, 0.75, 0.064], ["Ir", 0.8547, 0.75, 0.436], ["Ir", 0.6453, 0.25, 0.936], ["Si", 0.2702, 0.25, 0.8758], ["Si", 0.2298, 0.75, 0.3758], ["Si", 0.7298, 0.75, 0.1242], ["Si", 0.7702, 0.25, 0.6242]]}, "notes_on_the_results": {"doubts": ["For a field along at least one axis, the Hall coefficient's sign depends on the scattering.", "In r²SCAN its bands' parts of the mean Hall coefficient for equal paths nearly cancel, so unequal scattering could change even its sign."]}, "run_times": ["r²SCAN relaxation of the crystal, with a search for lower electronic states, in our DFT code (12 atoms): 165 s on 32 vCPUs (AMD EPYC).", "r²SCAN Fermi sheets at 295 K, with their orbits in a magnetic field, in our DFT code (12 atoms): 154 s on 16 vCPUs (Intel Xeon).", "r²SCAN Fermi sheets at 0 K, with their orbits in a magnetic field, in our DFT code, 2 runs (12 atoms): 32 to 110 s each on 16 vCPUs (AMD EPYC, Intel Xeon).", "PBEsol Fermi sheets at 295 K, with their orbits in a magnetic field, in our DFT code (12 atoms): 106 s on 16 vCPUs (Intel Xeon).", "PBEsol Fermi sheets at 0 K, with their orbits in a magnetic field, in our DFT code (12 atoms): 31 s on 16 vCPUs (AMD EPYC 9755).", "LAK Fermi sheets at 295 K, with their orbits in a magnetic field, in our DFT code (12 atoms): 79 s on 16 vCPUs (AMD EPYC).", "LAK Fermi sheets at 0 K, with their orbits in a magnetic field, in our DFT code (12 atoms): 46 s on 16 vCPUs (AMD EPYC).", "HSE06 Fermi sheets at 295 K, with their orbits in a magnetic field, in our DFT code (12 atoms): 113 s on 16 vCPUs (AMD EPYC).", "HSE06 Fermi sheets at 0 K, with their orbits in a magnetic field, in our DFT code (12 atoms): 99 s on 16 vCPUs (Intel Xeon).", "r²SCAN with spin–orbit coupling Fermi sheets at 295 K, with their orbits in a magnetic field, in our DFT code (12 atoms): 178 s on 16 vCPUs (AMD EPYC).", "r²SCAN with spin–orbit coupling Fermi sheets at 0 K, with their orbits in a magnetic field, in our DFT code (12 atoms): 127 s on 16 vCPUs (AMD EPYC)."]}